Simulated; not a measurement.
{"formula": "Cu2FeSiS4", "space_group": "I-42m", "property": "electric field gradients and quadrupole couplings", "method": {"name": "r²SCAN", "program": "dft", "known_error": "In our tests on 74 crystals, none a known magnet or with a U, 83 quadrupole couplings lay typically 10% from the measured ones, but small ones can be far off, and in four salts with nearly degenerate d orbitals Fe's Mössbauer splittings were mostly 1.6 to 3 times too large."}, "notes": ["The gradients are for atoms at rest. Vzz is the tensor's principal value of largest size. A coupling is the size of eQVzz/h, for the isotope's tabulated quadrupole moment Q (Stone, IAEA, INDC(NDS)-0833, 2021).", "The gradients are those of the magnetic state, whose order, uneven filling of the orbitals or slight distortion can give a site a gradient or an asymmetry that the structure's symmetry forbids. Where it makes a site's atoms differ, the largest is given. An NQR line leaves out the hyperfine field of that order, which would split it.", "The remaining notes are on the crystal's structure and ground state.", "r²SCAN can choose the wrong magnetic order, or give one to a crystal that really has none."], "caution": "The crystal's structure or ground state is in some doubt; see the notes after the results.", "structure": {"cell": {"a": 5.263, "c": 10.304}, "sites": [["Cu", "4d", 0, 0.5, 0.25], ["Fe", "2a", 0, 0, 0], ["Si", "2b", 0, 0, 0.5], ["S", "8i", 0.2349, 0.2349, 0.378]], "relaxed_in": "r²SCAN", "starting_structure": "a calculated one from the Alexandria database"}, "values": {"sites": {"Cu": {"Vzz_1e21_V_per_m2": -1.25, "asymmetry": 0.06, "Vzz_axis": "along c", "isotope": "63Cu", "quadrupole_coupling_size_MHz": 6.66, "highest_NQR_line_MHz": 3.33}, "Fe": {"Vzz_1e21_V_per_m2": -11.0, "asymmetry": 0.02}, "Si": {"Vzz_1e21_V_per_m2": 0.2, "asymmetry": 0.06}, "S": {"Vzz_1e21_V_per_m2": 9.52, "asymmetry": 0.06, "isotope": "33S", "quadrupole_coupling_size_MHz": 16.0, "highest_NQR_line_MHz": 7.99}}}, "ground_state": {"method": "r²SCAN", "program": "dft", "energy_above_hull_meV_per_atom": 0, "magnetic_order": "antiferromagnetic"}, "notes_on_the_results": {"notes": ["Among the atoms of Cu, Vzz lies along 2 different directions.", "By Löwdin's projections, Cu's d orbitals hold 9.79 electrons, and dxy + dx²−y² − (dxz + dyz)/2 − dz² is −0.01, with z along the axis of Vzz. These counts move charge from anions to cations, so they compare only between sites with like neighbours, and to about 0.03 electron. A positive imbalance makes Vzz more positive, but uneven p orbitals, which aren't counted, often outweigh it.", "The remaining notes are on the crystal's structure and ground state.", "Without a U, the gap in r²SCAN of a compound with moments on an open d shell can be several times too narrow."]}, "run_times": {"this_property": ["r²SCAN single point with electric field gradients (16 atoms, 128 k-points, spin-polarised): 27 s on 16 vCPUs (AMD EPYC).", "r²SCAN single point (16 atoms, 128 k-points, spin-polarised): 37 s on 16 vCPUs (AMD EPYC).", "Together these used 17 vCPU-minutes."]}}